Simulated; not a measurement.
{"formula": "ScTaGe", "space_group": "P4/nmm", "property": "magnetic moments under pressure", "method": {"name": "r²SCAN, from cells of slightly less and more volume with the shape and atoms relaxed, at 0 K", "program": "dft", "known_error": "In our tests of r²SCAN on three strongly magnetic metals, the net moment's fall with pressure was within 12% of the measured one in two of them, but three times too small in YFe₂, and in 29 crystals whose d ln m/d ln V was 1 or more, another meta-GGA found no magnetic order in half, and typically differed by a factor of two in the rest."}, "notes": ["The values leave out spin–orbit coupling.", "The remaining notes are on the crystal's structure and ground state.", "r²SCAN can give a metal moments that are too large, or that the real one lacks, and can choose the wrong order."], "structure": {"origin_choice": 2, "cell": {"a": 3.913, "c": 7.422}, "sites": [["Sc", "2c", 0.25, 0.25, 0.3514], ["Ta", "2a", 0.75, 0.25, 0], ["Ge", "2c", 0.25, 0.25, 0.7367]], "relaxed_in": "r²SCAN", "starting_structure": "a calculated one from the Open Quantum Materials Database"}, "values": {"log_moment_slope_with_log_volume": 0.53, "hydrostatic_bulk_modulus_GPa": 127}, "ground_state": {"method": "r²SCAN", "program": "dft", "energy_above_hull_meV_per_atom": 0, "magnetic_order": "ferromagnetic"}, "notes_on_the_results": {"notes": ["With 2% less and more volume (steps of 0.02 in ln V), and the shape and atoms relaxed, in the same magnetic order, the pressure changes by +2.65 and −2.43 GPa, which is a bulk modulus of 127 GPa. Each 1% of volume changes a by 0.33% and c by 0.34%.", "The integral of the spin density's size, which is 0.22 μB per atom, changes by −1.23% when squeezed and by +0.89% when stretched, so d ln m/d ln V is 0.53. The net moment changes by −0.007 and +0.005 μB per formula unit."]}, "run_times": {"this_property": ["r²SCAN relaxation in a fixed cell, 5 runs (6 atoms, 810 k-points, spin-polarised): from 10 s (1 step) to 17 s (4 steps) on 16 vCPUs (AMD EPYC), summing to 70 s."]}}